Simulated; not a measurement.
{"formula": "LaSeF", "space_group": "P6_3/mmc", "property": "phonon spectrum", "method": {"name": "harmonic phonons by finite displacements in r²SCAN", "program": "The DFT code for the forces and phonopy 4.13 for the interpolation, with our own scripts for the force constants and sums", "known_error": "In our tests of r²SCAN on insulators without moments, the highest optical frequency at Γ, without any longitudinal shift, was typically 1.3% from the measured one (91 crystals) and the entropy at 298 K 1.2% (62), with nine in ten within about 6 and 4%, but one soft polar mode was 30% too low."}, "notes": ["The force constants are from frozen waves at 8 distinct wavevectors, on a superlattice that is at least 16 Å across.", "The LO–TO splitting is from Born charges and ε∞ found by perturbation theory with r²SCAN.", "The optical frequencies at Γ are without the shift of the longitudinal modes.", "The sums over the modes are given whether or not the crystal survives to each temperature, and leave out anharmonicity and thermal expansion.", "An instability between the calculated wavevectors could be missed, as could a weak one to a uniform strain.", "The Debye temperature is that of a Debye spectrum with the same mean frequency, and can lie far from the usual one, which rests on the sound waves.", "The dispersion's lines are in the reciprocal axes of the conventional cell, and run from Γ up to the wave that doubles the primitive cell. A point with * is interpolated, which is least sure for the lowest branches, and can make a real mode imaginary. At ζ = 0 the longitudinal modes have their shift for that direction.", "The remaining notes are on the crystal's structure and ground state.", "The gap in r²SCAN is typically 20 to 30% too narrow, by our tests."], "caution": "The crystal's structure or ground state is in some doubt; see the notes after the results.", "structure": {"cell": {"a": 4.223, "c": 8.247}, "sites": [["La", "2c", "1/3", "2/3", 0.25], ["Se", "2a", 0, 0, 0], ["F", "2d", "1/3", "2/3", 0.75]], "relaxed_in": "r²SCAN", "starting_structure": "a calculated one from the Materials Project"}, "values": {"has_imaginary_modes": false, "highest_frequency_cm-1": 365, "optical_frequencies_at_gamma_cm-1": [78, 78, 110, 110, 121, 122, 122, 134, 177, 218, 248, 292, 292, 300, 300], "highest_longitudinal_frequency_at_gamma_cm-1": 365, "frequencies_at_zone_boundary_cm-1": {"A": [51, 51, 51, 51, 84, 84, 118, 118, 118, 118, 197, 197, 244, 244, 296, 296, 296, 296], "M": [73, 91, 91, 94, 95, 102, 119, 125, 132, 140, 157, 193, 220, 221, 289, 292, 315, 336], "L": [82, 82, 93, 93, 111, 111, 117, 117, 130, 130, 175, 175, 222, 222, 291, 291, 323, 323]}, "dispersion_cm-1": {"(ζ, 0, 0)": {"ζ = 0": [0, 0, 0, 78, 78, 110, 110, 121, 122, 134, 172, 177, 218, 248, 292, 300, 300, 365], "ζ = 1/8*": [30, 30, 57, 80, 94, 105, 111, 121, 122, 133, 167, 172, 218, 242, 291, 299, 303, 362], "ζ = 1/4": [56, 57, 85, 94, 104, 114, 118, 122, 125, 127, 148, 173, 219, 229, 290, 297, 309, 353], "ζ = 3/8*": [74, 79, 83, 89, 109, 112, 118, 126, 130, 138, 149, 184, 219, 222, 289, 294, 314, 341], "ζ = 1/2": [73, 91, 91, 94, 95, 102, 119, 125, 132, 140, 157, 193, 220, 221, 289, 292, 315, 336]}, "(ζ, ζ, 0)": {"ζ = 0": [0, 0, 0, 78, 78, 110, 110, 121, 122, 134, 172, 177, 218, 248, 292, 300, 300, 365], "ζ = 1/6*": [63, 67, 93, 96, 111, 115, 117, 122, 126, 129, 146, 170, 219, 226, 292, 295, 310, 348], "ζ = 1/4": [78, 82, 93, 108, 109, 113, 123, 129, 131, 135, 153, 172, 219, 221, 293, 294, 315, 327], "ζ = 1/3*": [80, 80, 103, 105, 105, 121, 121, 132, 134, 155, 157, 157, 220, 220, 294, 296, 316, 316], "ζ = 1/2": [73, 91, 91, 94, 95, 102, 119, 125, 132, 140, 157, 193, 220, 221, 289, 292, 315, 336]}, "(0, 0, ζ)": {"ζ = 0": [0, 0, 0, 78, 78, 110, 110, 122, 122, 134, 177, 206, 239, 248, 292, 292, 300, 300], "ζ = 1/8*": [14, 14, 22, 76, 76, 111, 111, 121, 121, 129, 180, 206, 239, 248, 292, 292, 300, 300], "ζ = 1/4*": [27, 27, 44, 70, 70, 113, 113, 118, 121, 121, 186, 204, 240, 247, 293, 293, 299, 299], "ζ = 3/8*": [40, 40, 62, 62, 65, 102, 115, 115, 119, 119, 192, 201, 242, 246, 294, 294, 298, 298], "ζ = 1/2": [51, 51, 51, 51, 84, 84, 118, 118, 118, 118, 197, 197, 244, 244, 296, 296, 296, 296]}}, "density_of_states": {"bin_width_cm-1": 20, "percent_of_modes": [0, 1, 2, 7, 12, 18, 15, 5, 6, 1, 2, 9, 0, 0, 11, 5, 5, 1, 0]}, "mean_frequency_cm-1": 170, "mean_frequency_by_element_cm-1": {"La": 117, "Se": 126, "F": 265}, "debye_temperature_of_the_mean_frequency_K": 325, "widest_gap_cm-1": 41, "branch_groups": [{"branches": 12, "range_cm-1": [0, 206], "kinetic_energy_percent": {"La": 48, "Se": 47}}, {"branches": 2, "range_cm-1": [218, 248], "kinetic_energy_percent": {"F": 87, "Se": 11}}, {"branches": 4, "range_cm-1": [289, 365], "kinetic_energy_percent": {"F": 93}}], "zero_point_energy_meV_per_atom": 31.5, "vibrational_free_energy_meV_per_atom": {"50 K": 31, "100 K": 27, "200 K": 8, "298 K": -23, "600 K": -158, "1000 K": -397}, "vibrational_entropy_J_per_K_mol_atoms": {"50 K": 3.6, "100 K": 11.8, "200 K": 25.0, "298 K": 34.0, "600 K": 50.8, "1000 K": 63.4}, "isochoric_heat_capacity_J_per_K_mol_atoms": {"50 K": 7.8, "100 K": 15.8, "200 K": 21.6, "298 K": 23.3, "600 K": 24.5, "1000 K": 24.8}, "isochoric_specific_heat_at_298_K_J_per_g_K": 0.295, "mean_on_site_force_constant_N_per_m": {"La": 133, "Se": 82, "F": 83}, "rms_displacement_along_one_axis_at_298_K_Å": {"La": 0.079, "Se": 0.09, "F": 0.098}, "rms_displacement_along_one_axis_at_0_K_Å": {"La": 0.035, "Se": 0.043, "F": 0.061}, "rms_displacement_by_axis_at_298_K_Å": {"La": {"c": 0.089, "perpendicular to c": 0.074}, "Se": {"c": 0.083, "perpendicular to c": 0.093}, "F": {"c": 0.116, "perpendicular to c": 0.088}}}, "ground_state": {"method": "r²SCAN", "program": "dft", "energy_above_hull_meV_per_atom": 0, "magnetic_order": "none"}, "notes_on_the_results": {"notes": ["The zone's boundary is listed only where a wave doubles the cell. The softest mode there has 67% of its kinetic energy on La and 26% on Se, and moves the atoms mostly perpendicular to c. La moves furthest.", "The remaining notes are on the crystal's structure and ground state.", "Only estimates put some other structures of this formula higher, so one may still be lower. They rest partly on a stored DFT result in the DFT code's r²SCAN+D4, shifted by a fit to the scale of the DFT code's r²SCAN, and partly on structures that a learned potential relaxed, and DFT didn't."]}, "run_times": {"this_property": ["r²SCAN single point, 7 runs (6 atoms, 256 k-points): 10 to 36 s each on 4 vCPUs (AMD EPYC), summing to 3.3 min.", "r²SCAN single point, 21 runs: from 16 s (12 atoms, 128 k-points) to 62 s (24 atoms, 64 k-points) on 16 vCPUs (AMD EPYC), summing to 12 min.", "r²SCAN DFPT permittivity and Born charges with their ground state (6 atoms, 196 k-points, further k-points of its own for the field's response): 30 s on 4 vCPUs (AMD EPYC).", "phonopy, phonon spectrum and thermal properties from given force constants (6 atoms): 3 s on 4 vCPUs (Intel Xeon).", "phonopy, phonon density of states from given force constants (6 atoms): 3 s on 4 vCPUs (Intel Xeon).", "phonopy, phonon dispersion from given force constants (6 atoms): 2 s on 4 vCPUs (Intel Xeon).", "Together these used 3.4 vCPU-hours."]}}